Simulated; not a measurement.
{"formula": "VCo2B4", "space_group": "Immm", "property": "Bader charges", "method": {"name": "r²SCAN, with Bader's analysis of the density", "program": "our DFT code", "known_error": "In our tests on over 100 crystals, our DFT code's and VASP's mean charges of an element differed by 0.01 e in the median, and by about 0.3 e at most, in perchlorates, where our DFT code's match a calculation with all the electrons."}, "notes": ["Sites are numbered by element in the order of the structure's list, and are given only where an element's atoms differ by 0.05 e or more.", "A Bader charge is not an oxidation state: in a salt it's usually smaller, and in an alloy it also counts how the atoms share the space.", "Our own script averages the atoms' charges, and gives any maximum of the density on a bond between two like atoms of a non-metal or metalloid to those atoms.", "Electrons between the atoms, as in an electride, count as an atom's unless the density has a maximum there."], "structure": {"cell": {"a": 2.957, "b": 2.972, "c": 12.227}, "sites": [["V", "2a", 0, 0, 0], ["Co", "4j", 0.5, 0, 0.1851], ["B", "4i", 0, 0, 0.4289], ["B", "4j", 0.5, 0, 0.3508]], "relaxed_in": "r²SCAN", "starting_structure": "a calculated one, made by putting other elements into a structure from the Materials Project or the Crystallography Open Database and relaxing it with the learned potential PET-OMat"}, "values": {"mean_charges_e": {"V": 1.35, "Co": 0.24, "B": -0.46}, "charges_of_unlike_sites_e": {"B1": -0.61, "B2": -0.31}, "mean_basin_volumes_Å3": {"V": 7.7, "Co": 9.0, "B": 7.0}}, "ground_state": {"method": "r²SCAN", "program": "our DFT code", "energy_above_hull_meV_per_atom": 0, "magnetic_order": "none"}, "run_times": {"this_property": ["Our DFT code, r²SCAN single point with Bader charges (7 atoms, 1,600 k-points): 24 s on 4 vCPUs (AMD EPYC)."]}}